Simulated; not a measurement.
{"formula": "MoSeS", "space_group": "R3m", "property": "point defect", "of": {"defect": "interstitial H"}, "method": {"name": "HSE06 supercell at one k-point, with the atoms held where r²SCAN+rVV10 left them after a search in PBEsol, and corrected for its size", "program": "VASP 6.6.1, with our DFT code for the band gap and the permittivities, our DFT code for the step to the valence-band top, and pydefect 0.10.1 for the correction", "known_error": "This sort of defect wasn't checked systematically, but donors' levels deeper than 0.1 eV were 0.3 eV from measured ones on average, and anion vacancies' 0.5 eV. Any check of this hybrid's levels against measurement, here or in the notes, used r²SCAN's step from the supercell's highest filled level to the valence-band top. None was repeated with the hybrid's own step, which is used here. That step is calculated in our DFT code, and is taken to be the same in VASP."}, "notes": ["Charges from +1 to −1 were calculated, in a supercell of 48 atoms whose images lie 9.8 Å apart. There, at one mean-value k-point, away from Γ, VASP relaxed twelve defect structures with PBEsol, and then, with r²SCAN+rVV10, the best at each charge that the defect held. A relaxation stops, often at its first step in the second functional, once it is predicted to gain under 4 meV more in the first or 8 meV in the second, and that gain is counted. One that runs out of steps may have up to 50 meV left. The size correction (after Kumagai and Oba) uses a static permittivity of 6.6 to 16.0 by axis.", "Only its likeliest places were calculated, so a lower one may have been missed. Only the nearest neighbours are listed, so longer bonds may be left out."], "caution": "Some of these results are doubtful; see the notes after them.", "structure": {"cell": {"a": 3.241, "c": 19.07}, "sites": [["Mo", "3a", 0, 0, 0], ["Se", "3a", 0, 0, 0.2447], ["S", "3a", 0, 0, 0.4131]], "relaxed_in": "r²SCAN+rVV10", "starting_structure": "a calculated one from the Open Quantum Materials Database"}, "values": {"host_band_gap_eV": 1.38, "stable_charges": [1, 0, -1], "transition_levels": [{"charges": "+1/0", "above_valence_band_eV": 1.03, "below_conduction_band_eV": 0.34}, {"charges": "0/-1", "above_valence_band_eV": 1.18, "below_conduction_band_eV": 0.19}]}, "ground_state": {"method": "r²SCAN+rVV10", "program": "our DFT code", "energy_above_hull_meV_per_atom": 7, "magnetic_order": "none"}, "notes_on_the_results": {"notes": ["VASP then ran HSE06 on three of the defect's structures and on the perfect cell, with the atoms held. Those are the states that were stable in r²SCAN or might become so, and the hybrid hasn't tested any other charge. The valence-band top is the perfect cell's highest level, moved by HSE06's own step from its k-point to the true top, and the gap of 1.4 eV is HSE06's by our DFT code. The step from the perfect cell's highest filled level to the valence-band top is 0.53 eV, by two HSE06 runs in our DFT code on r²SCAN+rVV10's structures: the perfect supercell at its one k-point, and the crystal's own cell on a k-mesh. Having only one k-point shifts that level, usually downwards through the exact exchange, and counting the step from it cancels that error.", "As the Fermi level rises through the gap, the defect's charge goes from +1 to 0, then −1. (+1/0) lies 1.03 eV above the valence-band top and 0.34 eV below the conduction-band bottom. (0/−1) lies 1.18 eV above the valence-band top and 0.19 eV below the conduction-band bottom.", "Counting from the valence-band top, the study from r²SCAN+rVV10's energies, in the same gap, has (+1/0) at 0.95 eV; (0/−1) at 1.21 eV. Not all of that study's levels are settled.", "At a charge of +1, it has 3 Mo at 1.88 Å. At a charge of 0, with one unpaired electron and 63% of the atoms' spin on two Mo, it has 3 Mo at 1.91 Å. At a charge of −1, it has 1 S at 1.43 Å.", "The charge 0 is stable by only 0.07 eV, which is within this method's error, so it may not be stable at all.", "The remaining notes are on the crystal's structure and ground state.", "At its size, the gap in r²SCAN+rVV10 is typically 20 to 40% too narrow, by our tests, and can be under half the real one."]}, "run_times": {"this_property": ["Our DFT code, r²SCAN single point, 2 runs (3 atoms): 3 s (196 k-points) and 4 s (722 k-points) on 4 vCPUs (AMD EPYC).", "Our DFT code, r²SCAN single point with band energies, 3 runs (3 atoms): from 4 s (196 k-points, bands at 37 k-points) to 6 s (432 k-points, bands at 4 k-points) on 4 vCPUs (AMD EPYC), summing to 16 s.", "Our DFT code, HSE06 single point with band energies (3 atoms, 432 k-points, bands at 3 k-points): 39 s on 16 vCPUs (AMD EPYC).", "Our DFT code, r²SCAN DFPT Γ-point phonons, permittivity and Born charges with their ground state (3 atoms, 338 k-points, further k-points of its own for the field's response): 28 s on 4 vCPUs (AMD EPYC).", "pydefect, finite-size charge corrections, 14 runs: 2 to 4 s each on 4 vCPUs, summing to 38 s.", "Our DFT code, HSE06 single point of the perfect supercell for the step to the valence-band top (48 atoms, 1 k-point): 23 s on 16 vCPUs (Intel Xeon).", "Our DFT code, HSE06 single point with band edges for the step to the valence-band top (3 atoms, 324 k-points): 15 s on 16 vCPUs (Intel Xeon).", "Its runs, timed or not, include those on the perfect crystal, and the semilocal search for the defect's structures."]}}